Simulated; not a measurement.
{"formula": "C6H4Cl4GaNSTe", "space_group": "P-1", "property": "refractive index and optical absorption", "method": {"name": "r²SCAN+rVV10 by independent particles, moved to HSE06's gap, without excitons, local fields, phonons or spin–orbit coupling", "program": "dft", "known_error": "In our tests on three crystals of molecules or rare-gas atoms the refractive index was 6 to 9% too high, partly because their relaxed cells are denser than the measured ones."}, "notes": ["Local fields, which are strong in a molecule or a molecular ion, would lower the index most along its bonds, and can halve the birefringence. If p, d or f levels of Te form a band edge, spin–orbit coupling mixes them, which can brighten a weak or forbidden transition, though not one that parity forbids, and can shrink the spread between polarisations.", "The onsets rest on HSE06's gap, which is too narrow in such crystals, and leave out excitons, which lower a real edge and so take back much of that error, or reverse it. In our two tests, that gap lay 0.3 and 0.4 eV above the measured edge of absorption.", "Coordinates of k are in the reciprocal axes of the conventional cell.", "The remaining notes are on the crystal's structure and ground state.", "Without spin–orbit coupling, a narrow gap in r²SCAN+rVV10 of a compound of Sb, Te, Hg or Tl can be too wide as well as too narrow."], "structure": {"cell": {"a": 7.654, "b": 9.583, "c": 9.463, "alpha": 116.1, "beta": 97.47, "gamma": 94.62}, "sites": [["N", "2i", 0.0652, 0.1291, 0.1265], ["H", "2i", 0.0211, 0.6, 0.8453], ["H", "2i", 0.0921, 0.6553, 0.389], ["H", "2i", 0.2994, 0.6724, 0.6215], ["H", "2i", 0.3929, 0.4351, 0.6274], ["Ga", "2i", 0.3818, 0.2089, 0.8525], ["C", "2i", 0.0691, 0.4074, 0.2566], ["C", "2i", 0.1226, 0.2674, 0.2536], ["C", "2i", 0.1328, 0.5488, 0.387], ["C", "2i", 0.242, 0.2791, 0.3915], ["C", "2i", 0.2505, 0.5584, 0.5202], ["C", "2i", 0.3037, 0.4264, 0.5241], ["Te", "2i", 0.1431, 0.937, 0.1207], ["S", "2i", 0.3079, 0.1116, 0.386], ["Cl", "2i", 0.1829, 0.3634, 0.873], ["Cl", "2i", 0.25, 0.9688, 0.691], ["Cl", "2i", 0.3938, 0.7338, 0.2454], ["Cl", "2i", 0.4971, 0.2301, 0.0858]], "relaxed_in": "r²SCAN+rVV10", "starting_structure": "a measured one from the Crystallography Open Database"}, "values": {"refractive_index_at_long_wavelengths": 2.11, "electronic_permittivity": 4.46, "refractive_index_at_589_nm": 2.68, "refractive_index_at_589_nm_by_polarisation": {"at 32° from a": 1.78, "at 45° from c": 2.46, "at 49° from b": 3.51}, "birefringence_at_long_wavelengths": 0.719, "birefringence_at_589_nm": 1.727, "abbe_number": null, "onset_of_direct_absorption_at_1_per_μm_eV": 1.79, "onset_above_band_gap_eV": 0.21, "onset_of_direct_absorption_at_10_per_μm_eV": 2.24, "direct_absorption_at_589_nm_per_μm": 3.1, "efficiency_of_an_ideal_solar_cell_0.5_μm_thick_by_direct_absorption_percent": 22.7}, "ground_state": {"method": "r²SCAN+rVV10", "program": "dft", "energy_above_hull_meV_per_atom": 239, "magnetic_order": "none"}, "notes_on_the_results": {"notes": ["Every transition is moved up by 0.49 eV, which makes the least direct gap 1.79 eV, as in HSE06. The band gap in HSE06 is 1.58 eV, and without phonons nothing is absorbed between the two.", "The transition across r²SCAN+rVV10's least direct gap, at a point near k = (0.47, 0.06, 0.07), is weak: its Kane energy 2|p|²/m is 0.03 eV, as a mean over polarisations. No transition at that point up to 3.0 eV higher has a mean Kane energy of 1 eV.", "Some polarisation reaches 1 per μm at 1.79 eV, and at 2.33 eV all of them do, a spread of 0.55 eV. The first polarisation lies at 28° from b and the last at 36° from a, 83° apart.", "Up to 9 eV, the mean ε₂, smoothed by 0.1 eV, has 5 peaks, of which the lowest in energy and the most prominent are 6.3 at 2.4 eV, 0.87 at 3.7 eV, 5.3 at 5.4 eV and 2.5 at 6.5 eV.", "Light of 589 nm lies above the direct gap, so the index there is the real part of a complex one, which we haven't tested and which can change fast with the wavelength. The mean index doesn't rise from 656 nm to 486, where it is 2.41 and 1.68, so it has no Abbe number.", "Sunlight (AM1.5G) offers 26.3 mA/cm² above the band gap of 1.58 eV, of which a film 500 nm thick on a mirror, with no reflection at its front, absorbs 19.4 by direct transitions. With only the radiative loss of a perfect absorber with that gap, a film's efficiency would be 22.7%."]}, "run_times": {"this_property": ["HSE06 single point with band energies (36 atoms, 18 k-points, bands at 7 k-points): 33 s on 32 vCPUs (Intel Xeon).", "r²SCAN+rVV10 single point with independent-particle optics (36 atoms, 36 k-points, 219 bands, k·p interpolation between the k-points): 34 s on 16 vCPUs (AMD EPYC).", "r²SCAN+rVV10 single point with independent-particle optics (36 atoms, 36 k-points, 1 k-point for the optics, 48 empty bands): 20 s on 16 vCPUs (AMD EPYC).", "Together these used 32 vCPU-minutes."]}}